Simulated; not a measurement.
{"formula": "EuTa2O6", "space_group": "P4/mmm", "property": "magnetic ordering temperature, exchange couplings and magnons", "method": {"name": "r²SCAN+U (U = 5.4 eV on Eu) linear response, with a classical Monte Carlo", "program": "The DFT code and UppASD 6.0.2"}, "notes": ["The spins are turned slightly, with all the electrons free to relax, and the energy is mapped on E = −Σ J e·e over pairs of unit vectors, so a positive J favours parallel spins.", "The Curie–Weiss temperature is much rougher than an ordering temperature, and can have the wrong sign where couplings compete.", "A coupling's neighbours are the number of such pairs that an atom of its first site has, on average.", "The values leave out spin–orbit coupling.", "The remaining notes are on the crystal's structure and ground state.", "A real form can lie above another if it is made at high pressure or temperature. DFT can also misrank two forms, as r²SCAN puts rutile above anatase, and hcp Co above bcc.", "r²SCAN can make the volume of a compound of divalent Eu 5% too small.", "r²SCAN can choose the wrong magnetic order in a metal."], "caution": "Some of these results are doubtful; see the notes after them.", "structure": {"cell": {"a": 3.932, "c": 7.954}, "sites": [["Eu", "1a", 0, 0, 0], ["Ta", "2h", 0.5, 0.5, 0.2599], ["O", "1c", 0.5, 0.5, 0], ["O", "1d", 0.5, 0.5, 0.5], ["O", "4i", 0, 0.5, 0.2299]], "relaxed_in": "r²SCAN", "starting_structure": "a calculated one from the Materials Project"}, "values": {"neel_temperature_K": 2.2, "mean_field_temperature_K": 3.4, "curie_weiss_temperature_K": 1.8, "model_keeps_the_order": true, "magnon_bandwidth_meV": null, "mean_spins_with_what_they_induce_μB": {"Eu": 7.0}, "chief_couplings": [{"pair": "Eu–Eu", "distance_Å": 3.93, "neighbours": 4, "spins": "opposed", "J_meV": -0.04}, {"pair": "Eu–Eu", "distance_Å": 5.56, "neighbours": 4, "spins": "parallel", "J_meV": 0.17}]}, "ground_state": {"method": "r²SCAN", "program": "dft", "energy_above_hull_meV_per_atom": 22, "magnetic_order": "antiferromagnetic"}, "notes_on_the_results": {"notes": ["Europium's couplings are weak, so they can be sensitive to the PAW data, to the U, and to the orbitals on which that acts, which here are orthogonalised pseudo-atomic ones.", "In this calculation it is an insulator, with a gap of 0.68 eV. That is judged on a k-mesh, between whose points so narrow a gap may close.", "All of one atom's couplings add up to: Eu +0.86 meV. In such a sum each counts as positive where it favours this order. The model fades them out between 7 and 14 Å, and each sum is of the faded ones, though the chief couplings are given whole. In the model, parallel spins lie 0.19 meV per spin above this order, with the structure held.", "Cooled in UppASD, the model ends in another collinear order, 0.01 meV per spin below this order. That gain is only 1.7% of the cooled state's energy. In that state the Eu–Eu pairs at 7.95 Å that are parallel in this order have a mean cosine of −1.00, and the Eu–Eu pairs at 8.87 Å that are opposed in this order have a mean cosine of +1.00. It differs only in how its layers are stacked, so it counts as the same. But the DFT code, with all the couplings that its k-mesh gives and none faded out, warned that the order is unstable. So it is doubtful that the order holds, though the model keeps it.", "In one direction its order has next to no stiffness, since its layers or chains are hardly coupled or since couplings cancel, and a lone layer or chain of such spins never quite orders. So the Monte Carlo's figure is only an estimate: the temperature at which the order spreads across the finite sample that was simulated, or across one of its layers. Whether and where the real crystal orders would depend on its anisotropy and on quantum fluctuations, which are left out.", "Since this order isn't stable in the model, it has no magnons.", "The response is on a k-mesh of 108 points, with a smearing of 0.05 eV.", "The remaining notes are on the crystal's structure and ground state.", "The crystal lies 22 meV per atom above another structure of this formula, a measured one (COD 9015926) in space group Pnma.", "r²SCAN puts europium's filled 4f states too high, which often closes a gap. In that functional the crystal's electrons nearly fill whole bands, so the real one may well be a semiconductor."]}, "run_times": {"this_property": ["r²SCAN+U single point (18 atoms, 64 k-points, spin-polarised, light settings): 16 s on 4 vCPUs (AMD EPYC).", "r²SCAN+U single point with exchange couplings (18 atoms, 108 k-points, spin-polarised): 5.9 min on 8 vCPUs (Intel Xeon).", "UppASD, classical Heisenberg Monte Carlo temperature scan with the model's ground state (2 spins and 86 couplings per cell, supercells of some thousands of spins): 2.7 min on 2 vCPUs (Intel Xeon).", "Together these used 54 vCPU-minutes."]}}